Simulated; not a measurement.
{"material": "amorphous Ta₀.₅Ti₀.₅O₁.₆₄N₀.₄₁ on GaN", "family": "amorphous insulators on GaN and silicon carbide", "design": {"channel": "GaN", "host": "Ti", "guest": "Ta", "share": 0.5, "nitrogen": 0.2}, "what": "one periodic stack of amorphous Ta₀.₅Ti₀.₅O₁.₆₄N₀.₄₁ and GaN(0001), with two interfaces", "formula": "Ga120Ta18Ti18H18N136O66", "method": "Quenched from the melt with the learned potential PET-MAD, and partly relaxed in r²SCAN with the channel's inner planes held. The barriers use this stack's line-up, HSE06 edges for the channel, and dielectric-dependent PBE0 edges for the vibrating glass. The channel is two mirrored halves, whose backs are capped with hydrogen and face each other across a gap.", "check_against_measurements": {"summary": "Barriers for holes were compared with 18 photoemission values from three groups, mostly of simple oxides on GaN. A change of insulator within one group's values was 0.63 eV off, against 1.03 eV for predicting no change, but among the metal oxides alone it was hardly better than predicting no change. Barriers for electrons failed the same check (1.6 eV off, no better than no change), and oxynitrides, the interface's own dipole and the other properties are unchecked.", "properties": {"barrier for holes": {"bar": "missed, with an error in a change of 0.63 eV, where 0.5 was allowed and predicting no change gives 1.03", "least_change_taken_as_resolved": "0.65 eV"}}, "failed": {"barrier for electrons": "an error in a change of 1.63 eV, against a bar of 0.50 and 1.60 for predicting no change"}}, "known_limit": "Against 12 measured cases on GaN and SiC, ten of this method's conduction edges were within about 0.8 eV, as often high as low. MgO's was about 3 eV too low, and that of an oxide of Al and Ti 1.5 eV too high. So a change in the barrier for electrons between insulators was no better than predicting none.", "caveats": ["By our own rule, a cell is partly crystallised if its cations' strongest Bragg peak is over half a perfect crystal's. Glassy ones have 0.15 to 0.4 of it, and some lie between.", "The hybrid's gaps of these glasses can miss those of real films by about 2 eV either way. Silica's is 9.9 eV against a measured 8.9 (Afanas'ev and Stesmans, 2000), and MgO's barriers on GaN are 2.3 eV for holes and 0.1 for electrons, against a measured 1.2 and 2.8 (Supardan and colleagues, 2019)."], "against_photoemission": "This very pair wasn't compared. In the check's Ta₂O₅ on GaN, the insulator's conduction edge over the channel's valence edge is 0.78 eV above one group's measured value, and the barrier for holes is 0.44 eV above one group's measured value. In the check's TiO₂ on GaN, the insulator's conduction edge over the channel's valence edge is 0.53 eV above one group's measured value, and the barrier for holes is 0.34 eV above one group's measured value. Nitrogen moves the valence edge, and this design may miss by another amount.", "quench_ps": 13.8, "partly_crystallised": false, "strongest_bragg_peak_of_the_cations": 0.251, "barriers_ev": {"electrons": 0.736, "holes": -0.196}, "r2scan_gap_at_one_k_point_ev": 1.687, "largest_force_left_ev_angstrom": 0.112, "structure_from_learned_potential": {"lattice_angstrom": [[9.567, 5.524, 0.0], [-9.567, 5.524, 0.0], [0.0, 0.0, 46.835]], "sites_fractional": [["Ga", 0.0003, 0.5077, 0.5987], ["Ga", 0.1654, 0.8356, 0.5977], ["Ga", 0.9974, 0.0003, 0.601], ["Ga", 0.1654, 0.3413, 0.5996], ["Ga", 0.3327, 0.6702, 0.5995], ["Ga", 0.3323, 0.1704, 0.5921], ["Ga", 0.4986, 0.5105, 0.5974], ["Ga", 0.6671, 0.8373, 0.6009], ["Ga", 0.504, 0.0046, 0.6003], ["Ga", 0.6699, 0.3365, 0.5988], ["Ga", 0.8286, 0.6682, 0.6], ["Ga", 0.8357, 0.1697, 0.6], ["N", 0.1677, 0.67, 0.5846], ["N", 0.3365, 0.0051, 0.5854], ["N", 0.1648, 0.1708, 0.5861], ["N", 0.3302, 0.5034, 0.5841], ["N", 0.4996, 0.8366, 0.586], ["N", 0.5013, 0.3397, 0.5865], ["N", 0.6667, 0.6729, 0.5845], ["N", 0.8328, 0.0034, 0.5855], ["N", 0.6686, 0.1694, 0.5854], ["N", 0.8321, 0.5034, 0.5849], ["N", 0.9975, 0.8343, 0.5858], ["N", 0.9975, 0.3379, 0.5856], ["Ga", 0.167, 0.6662, 0.5434], ["Ga", 0.3342, 0.9987, 0.543], ["Ga", 0.1639, 0.1668, 0.5433], ["Ga", 0.3326, 0.5008, 0.5433], ["Ga", 0.5004, 0.8334, 0.5443], ["Ga", 0.5023, 0.336, 0.5431], ["Ga", 0.6676, 0.6687, 0.5435], ["Ga", 0.8325, 0.0001, 0.5442], ["Ga", 0.6674, 0.1665, 0.5439], ["Ga", 0.8338, 0.501, 0.5436], ["Ga", 0.9988, 0.8331, 0.5441], ["Ga", 0.999, 0.3336, 0.5439], ["N", 0.0, 0.5, 0.53], ["N", 0.1667, 0.8333, 0.53], ["N", 0.0, 0.0, 0.53], ["N", 0.1667, 0.3333, 0.53], ["N", 0.3333, 0.6667, 0.53], ["N", 0.3333, 0.1667, 0.53], ["N", 0.5, 0.5, 0.53], ["N", 0.6667, 0.8333, 0.53], ["N", 0.5, 0.0, 0.53], ["N", 0.6667, 0.3333, 0.53], ["N", 0.8333, 0.6667, 0.53], ["N", 0.8333, 0.1667, 0.53], ["Ga", 0.0, 0.5, 0.4882], ["Ga", 0.1667, 0.8333, 0.4882], ["Ga", 0.0, 0.0, 0.4882], ["Ga", 0.1667, 0.3333, 0.4882], ["Ga", 0.3333, 0.6667, 0.4882], ["Ga", 0.3333, 0.1667, 0.4882], ["Ga", 0.5, 0.5, 0.4882], ["Ga", 0.6667, 0.8333, 0.4882], ["Ga", 0.5, 0.0, 0.4882], ["Ga", 0.6667, 0.3333, 0.4882], ["Ga", 0.8333, 0.6667, 0.4882], ["Ga", 0.8333, 0.1667, 0.4882], ["N", 0.1667, 0.6667, 0.4745], ["N", 0.3333, 1.0, 0.4745], ["N", 0.1667, 0.1667, 0.4745], ["N", 0.3333, 0.5, 0.4745], ["N", 0.5, 0.8333, 0.4745], ["N", 0.5, 0.3333, 0.4745], ["N", 0.6667, 0.6667, 0.4745], ["N", 0.8333, 1.0, 0.4745], ["N", 0.6667, 0.1667, 0.4745], ["N", 0.8333, 0.5, 0.4745], ["N", 0.0, 0.8333, 0.4745], ["N", 1.0, 0.3333, 0.4745], ["Ga", 0.1667, 0.6667, 0.4327], ["Ga", 0.3333, 1.0, 0.4327], ["Ga", 0.1667, 0.1667, 0.4327], ["Ga", 0.3333, 0.5, 0.4327], ["Ga", 0.5, 0.8333, 0.4327], ["Ga", 0.5, 0.3333, 0.4327], ["Ga", 0.6667, 0.6667, 0.4327], ["Ga", 0.8333, 1.0, 0.4327], ["Ga", 0.6667, 0.1667, 0.4327], ["Ga", 0.8333, 0.5, 0.4327], ["Ga", 0.0, 0.8333, 0.4327], ["Ga", 1.0, 0.3333, 0.4327], ["N", 0.0, 0.5, 0.419], ["N", 0.1667, 0.8333, 0.419], ["N", 0.0, 0.0, 0.419], ["N", 0.1667, 0.3333, 0.419], ["N", 0.3333, 0.6667, 0.419], ["N", 0.3333, 0.1667, 0.419], ["N", 0.5, 0.5, 0.419], ["N", 0.6667, 0.8333, 0.419], ["N", 0.5, 0.0, 0.419], ["N", 0.6667, 0.3333, 0.419], ["N", 0.8333, 0.6667, 0.419], ["N", 0.8333, 0.1667, 0.419], ["Ga", 0.0, 0.5, 0.3773], ["Ga", 0.1667, 0.8333, 0.3773], ["Ga", 0.0, 0.0, 0.3773], ["Ga", 0.1667, 0.3333, 0.3773], ["Ga", 0.3333, 0.6667, 0.3773], ["Ga", 0.3333, 0.1667, 0.3773], ["Ga", 0.5, 0.5, 0.3773], ["Ga", 0.6667, 0.8333, 0.3773], ["Ga", 0.5, 0.0, 0.3773], ["Ga", 0.6667, 0.3333, 0.3773], ["Ga", 0.8333, 0.6667, 0.3773], ["Ga", 0.8333, 0.1667, 0.3773], ["N", 0.1667, 0.6667, 0.3636], ["N", 0.3333, 1.0, 0.3636], ["N", 0.1667, 0.1667, 0.3636], ["N", 0.3333, 0.5, 0.3636], ["N", 0.5, 0.8333, 0.3636], ["N", 0.5, 0.3333, 0.3636], ["N", 0.6667, 0.6667, 0.3636], ["N", 0.8333, 1.0, 0.3636], ["N", 0.6667, 0.1667, 0.3636], ["N", 0.8333, 0.5, 0.3636], ["N", 0.0, 0.8333, 0.3636], ["N", 1.0, 0.3333, 0.3636], ["H", 0.3333, 1.0, 0.3418], ["H", 0.1667, 0.1667, 0.3418], ["H", 0.3333, 0.5, 0.3418], ["H", 0.5, 0.8333, 0.3418], ["H", 0.6667, 0.6667, 0.3418], ["H", 0.6667, 0.1667, 0.3418], ["H", 0.8333, 0.5, 0.3418], ["H", 0.0, 0.8333, 0.3418], ["H", 1.0, 0.3333, 0.3418], ["Ga", 0.0108, 0.5064, 0.0025], ["Ga", 0.1697, 0.8348, 0.0033], ["Ga", 0.0007, 0.9997, 0.0017], ["Ga", 0.1665, 0.3334, 0.9987], ["Ga", 0.3384, 0.6695, 0.0036], ["Ga", 0.3319, 0.1656, 0.0016], ["Ga", 0.4998, 0.4973, 0.9994], ["Ga", 0.6681, 0.8345, 0.9986], ["Ga", 0.5018, 0.9992, 0.0025], ["Ga", 0.6655, 0.3318, 0.9996], ["Ga", 0.841, 0.6689, 0.9973], ["Ga", 0.838, 0.1729, 0.0006], ["N", 0.1732, 0.6721, 0.0164], ["N", 0.3353, 0.001, 0.0152], ["N", 0.1661, 0.1681, 0.0141], ["N", 0.3338, 0.4983, 0.0133], ["N", 0.5071, 0.8363, 0.015], ["N", 0.5006, 0.3332, 0.0143], ["N", 0.6713, 0.6669, 0.0111], ["N", 0.8334, 0.0019, 0.0127], ["N", 0.6696, 0.1686, 0.0139], ["N", 0.836, 0.5004, 0.0116], ["N", 0.9998, 0.8316, 0.0144], ["N", 0.0054, 0.3366, 0.0148], ["Ga", 0.1675, 0.6674, 0.0571], ["Ga", 0.3337, 0.0004, 0.0564], ["Ga", 0.1667, 0.1674, 0.0556], ["Ga", 0.3329, 0.4984, 0.0553], ["Ga", 0.5017, 0.834, 0.0562], ["Ga", 0.5003, 0.3335, 0.0556], ["Ga", 0.6675, 0.6668, 0.0543], ["Ga", 0.8328, 0.0002, 0.0551], ["Ga", 0.6675, 0.1675, 0.0556], ["Ga", 0.8332, 0.5003, 0.0547], ["Ga", 0.9992, 0.8325, 0.0559], ["Ga", 0.0013, 0.3335, 0.0559], ["N", 0.0, 0.5, 0.0691], ["N", 0.1667, 0.8333, 0.0691], ["N", 0.0, 0.0, 0.0691], ["N", 0.1667, 0.3333, 0.0691], ["N", 0.3333, 0.6667, 0.0691], ["N", 0.3333, 0.1667, 0.0691], ["N", 0.5, 0.5, 0.0691], ["N", 0.6667, 0.8333, 0.0691], ["N", 0.5, 0.0, 0.0691], ["N", 0.6667, 0.3333, 0.0691], ["N", 0.8333, 0.6667, 0.0691], ["N", 0.8333, 0.1667, 0.0691], ["Ga", 0.0, 0.5, 0.1109], ["Ga", 0.1667, 0.8333, 0.1109], ["Ga", 0.0, 0.0, 0.1109], ["Ga", 0.1667, 0.3333, 0.1109], ["Ga", 0.3333, 0.6667, 0.1109], ["Ga", 0.3333, 0.1667, 0.1109], ["Ga", 0.5, 0.5, 0.1109], ["Ga", 0.6667, 0.8333, 0.1109], ["Ga", 0.5, 0.0, 0.1109], ["Ga", 0.6667, 0.3333, 0.1109], ["Ga", 0.8333, 0.6667, 0.1109], ["Ga", 0.8333, 0.1667, 0.1109], ["N", 0.1667, 0.6667, 0.1246], ["N", 0.3333, 1.0, 0.1246], ["N", 0.1667, 0.1667, 0.1246], ["N", 0.3333, 0.5, 0.1246], ["N", 0.5, 0.8333, 0.1246], ["N", 0.5, 0.3333, 0.1246], ["N", 0.6667, 0.6667, 0.1246], ["N", 0.8333, 1.0, 0.1246], ["N", 0.6667, 0.1667, 0.1246], ["N", 0.8333, 0.5, 0.1246], ["N", 0.0, 0.8333, 0.1246], ["N", 1.0, 0.3333, 0.1246], ["Ga", 0.1667, 0.6667, 0.1664], ["Ga", 0.3333, 1.0, 0.1664], ["Ga", 0.1667, 0.1667, 0.1664], ["Ga", 0.3333, 0.5, 0.1664], ["Ga", 0.5, 0.8333, 0.1664], ["Ga", 0.5, 0.3333, 0.1664], ["Ga", 0.6667, 0.6667, 0.1664], ["Ga", 0.8333, 1.0, 0.1664], ["Ga", 0.6667, 0.1667, 0.1664], ["Ga", 0.8333, 0.5, 0.1664], ["Ga", 0.0, 0.8333, 0.1664], ["Ga", 1.0, 0.3333, 0.1664], ["N", 0.0, 0.5, 0.18], ["N", 0.1667, 0.8333, 0.18], ["N", 0.0, 0.0, 0.18], ["N", 0.1667, 0.3333, 0.18], ["N", 0.3333, 0.6667, 0.18], ["N", 0.3333, 0.1667, 0.18], ["N", 0.5, 0.5, 0.18], ["N", 0.6667, 0.8333, 0.18], ["N", 0.5, 0.0, 0.18], ["N", 0.6667, 0.3333, 0.18], ["N", 0.8333, 0.6667, 0.18], ["N", 0.8333, 0.1667, 0.18], ["Ga", 0.0, 0.5, 0.2218], ["Ga", 0.1667, 0.8333, 0.2218], ["Ga", 0.0, 0.0, 0.2218], ["Ga", 0.1667, 0.3333, 0.2218], ["Ga", 0.3333, 0.6667, 0.2218], ["Ga", 0.3333, 0.1667, 0.2218], ["Ga", 0.5, 0.5, 0.2218], ["Ga", 0.6667, 0.8333, 0.2218], ["Ga", 0.5, 0.0, 0.2218], ["Ga", 0.6667, 0.3333, 0.2218], ["Ga", 0.8333, 0.6667, 0.2218], ["Ga", 0.8333, 0.1667, 0.2218], ["N", 0.1667, 0.6667, 0.2355], ["N", 0.3333, 1.0, 0.2355], ["N", 0.1667, 0.1667, 0.2355], ["N", 0.3333, 0.5, 0.2355], ["N", 0.5, 0.8333, 0.2355], ["N", 0.5, 0.3333, 0.2355], ["N", 0.6667, 0.6667, 0.2355], ["N", 0.8333, 1.0, 0.2355], ["N", 0.6667, 0.1667, 0.2355], ["N", 0.8333, 0.5, 0.2355], ["N", 0.0, 0.8333, 0.2355], ["N", 1.0, 0.3333, 0.2355], ["H", 0.3333, 1.0, 0.2573], ["H", 0.1667, 0.1667, 0.2573], ["H", 0.3333, 0.5, 0.2573], ["H", 0.5, 0.8333, 0.2573], ["H", 0.6667, 0.6667, 0.2573], ["H", 0.6667, 0.1667, 0.2573], ["H", 0.8333, 0.5, 0.2573], ["H", 0.0, 0.8333, 0.2573], ["H", 1.0, 0.3333, 0.2573], ["Ta", 0.2319, 0.7025, 0.9408], ["Ti", 0.8613, 0.5409, 0.6641], ["O", 0.7046, 0.8061, 0.8954], ["Ti", 0.5408, 0.3767, 0.7028], ["O", 0.1608, 0.5377, 0.6795], ["O", 0.1321, 0.0537, 0.9143], ["N", 0.5581, 0.4335, 0.7398], ["N", 0.4418, 0.1039, 0.904], ["O", 0.3435, 0.8354, 0.6831], ["O", 0.4106, 0.8262, 0.9158], ["O", 0.2126, 0.2186, 0.8513], ["O", 0.218, 0.3146, 0.792], ["O", 0.4568, 0.4643, 0.8334], ["N", 0.0028, 0.6959, 0.6838], ["O", 0.4478, 0.4462, 0.6821], ["O", 0.0924, 0.5566, 0.76], ["Ta", 0.0568, 0.8841, 0.9363], ["O", 0.7963, 0.8095, 0.6858], ["O", 0.5626, 0.2239, 0.692], ["O", 0.6561, 0.5052, 0.9103], ["Ta", 0.837, 0.6768, 0.8161], ["O", 0.2261, 0.9645, 0.8695], ["N", 0.3501, 0.3075, 0.9083], ["Ti", 0.8247, 0.1464, 0.8863], ["Ti", 0.5766, 0.3846, 0.8221], ["O", 0.8964, 0.0453, 0.8704], ["O", 0.6602, 0.0148, 0.683], ["O", 0.2294, 0.4627, 0.8664], ["O", 0.1869, 0.3484, 0.692], ["N", 0.4763, 0.2248, 0.8497], ["Ti", 0.2732, 0.6961, 0.8239], ["O", 0.2391, 0.7897, 0.7964], ["Ti", 0.5821, 0.1213, 0.838], ["O", 0.9499, 0.1543, 0.689], ["O", 0.0698, 0.2713, 0.7462], ["Ta", 0.0143, 0.329, 0.6685], ["O", 0.8036, 0.7166, 0.7372], ["N", 0.9339, 0.7847, 0.9047], ["O", 0.2857, 0.2272, 0.73], ["N", 0.1986, 0.5152, 0.8121], ["O", 0.9225, 0.3193, 0.7944], ["Ta", 0.0902, 0.4039, 0.7767], ["O", 0.1835, 0.8197, 0.9131], ["O", 0.8666, 0.4363, 0.9346], ["O", 0.0034, 0.9748, 0.963], ["O", 0.4558, 0.7329, 0.8249], ["Ti", 0.3668, 0.9296, 0.888], ["N", 0.3159, 0.143, 0.961], ["Ta", 0.6336, 0.6247, 0.7577], ["O", 0.654, 0.0183, 0.816], ["Ti", 0.9908, 0.3678, 0.9416], ["O", 0.6408, 0.8007, 0.7725], ["O", 0.8703, 0.2281, 0.9628], ["O", 0.9586, 0.5781, 0.8889], ["O", 0.4215, 0.5341, 0.7632], ["Ti", 0.8451, 0.862, 0.8693], ["O", 0.0022, 0.5438, 0.638], ["O", 0.9735, 0.3022, 0.9034], ["Ti", 0.0667, 0.7661, 0.8762], ["Ti", 0.1076, 0.1894, 0.7169], ["Ti", 0.0796, 0.7168, 0.774], ["O", 0.4933, 0.0083, 0.963], ["O", 0.5342, 0.0186, 0.6393], ["Ti", 0.2216, 0.2119, 0.9375], ["O", 0.8815, 0.6841, 0.9565], ["O", 0.6968, 0.0285, 0.9117], ["O", 0.3286, 0.6793, 0.6396], ["N", 0.7552, 0.4987, 0.8395], ["N", 0.168, 0.375, 0.6387], ["N", 0.8565, 0.3567, 0.6802], ["O", 0.7148, 0.1879, 0.8644], ["O", 0.6613, 0.8367, 0.9588], ["O", 0.4802, 0.5449, 0.6355], ["O", 0.6243, 0.3077, 0.9606], ["Ta", 0.2696, 0.3924, 0.8315], ["O", 0.852, 0.1797, 0.6409], ["Ta", 0.5923, 0.8294, 0.9226], ["O", 0.6672, 0.2717, 0.8113], ["O", 0.1597, 0.5487, 0.9165], ["Ta", 0.6802, 0.1982, 0.6666], ["Ta", 0.6471, 0.6483, 0.6631], ["O", 0.4798, 0.472, 0.9608], ["Ti", 0.0912, 0.4921, 0.8771], ["N", 0.7544, 0.802, 0.8334], ["Ta", 0.325, 0.1687, 0.8747], ["Ta", 0.4788, 0.1474, 0.9442], ["Ti", 0.9626, 0.8064, 0.7146], ["Ta", 0.8397, 0.577, 0.9201], ["O", 0.9618, 0.3951, 0.8509], ["N", 0.6655, 0.8363, 0.6417], ["N", 0.9759, 0.9974, 0.64], ["Ti", 0.487, 0.483, 0.9231], ["O", 0.9755, 0.7961, 0.7898], ["O", 0.4698, 0.6317, 0.9161], ["N", 0.672, 0.5703, 0.7927], ["O", 0.1618, 0.8155, 0.9633], ["O", 0.1496, 0.3117, 0.958], ["O", 0.9666, 0.7972, 0.8503], ["Ta", 0.1736, 0.7171, 0.6647], ["Ti", 0.8526, 0.4093, 0.8227], ["O", 0.0351, 0.9954, 0.7146], ["O", 0.7052, 0.5271, 0.6884], ["Ta", 0.6334, 0.8438, 0.8106], ["O", 0.0849, 0.5354, 0.9656], ["N", 0.7759, 0.6282, 0.6387], ["Ti", 0.5116, 0.8624, 0.6652], ["O", 0.364, 0.7057, 0.965], ["O", 0.0816, 0.792, 0.7396], ["O", 0.4862, 0.6898, 0.6816], ["O", 0.6762, 0.3185, 0.6377], ["O", 0.184, 0.6901, 0.8609], ["Ta", 0.8395, 0.977, 0.6638], ["O", 0.1899, 0.8398, 0.6358], ["Ta", 0.3195, 0.5068, 0.6646], ["O", 0.4513, 0.9465, 0.8545], ["O", 0.9526, 0.5781, 0.804], ["O", 0.4473, 0.2828, 0.7901], ["Ta", 0.3737, 0.3428, 0.7621]]}, "structure_after_r2scan": {"lattice_angstrom": [[9.567, 5.524, 0.0], [-9.567, 5.524, 0.0], [0.0, 0.0, 46.835]], "sites_fractional": [["Ga", 0.999, 0.5045, 0.5986], ["Ga", 0.1639, 0.8325, 0.598], ["Ga", 0.9954, 0.9968, 0.6013], ["Ga", 0.1639, 0.3388, 0.5995], ["Ga", 0.3305, 0.6666, 0.5995], ["Ga", 0.3311, 0.168, 0.5924], ["Ga", 0.4963, 0.507, 0.5974], ["Ga", 0.6652, 0.8338, 0.6011], ["Ga", 0.5024, 0.0011, 0.6001], ["Ga", 0.6682, 0.333, 0.5988], ["Ga", 0.8257, 0.6635, 0.6001], ["Ga", 0.8341, 0.1672, 0.5999], ["N", 0.1662, 0.6674, 0.5846], ["N", 0.335, 0.0023, 0.5855], ["N", 0.1632, 0.1679, 0.5861], ["N", 0.3287, 0.5013, 0.584], ["N", 0.4978, 0.8333, 0.586], ["N", 0.5001, 0.337, 0.5863], ["N", 0.6645, 0.6697, 0.5845], ["N", 0.8313, 0.0008, 0.5857], ["N", 0.6669, 0.1662, 0.5853], ["N", 0.8309, 0.5, 0.5849], ["N", 0.9959, 0.8311, 0.586], ["N", 0.996, 0.3354, 0.5854], ["Ga", 0.1669, 0.6661, 0.5435], ["Ga", 0.3342, 0.9986, 0.5432], ["Ga", 0.1637, 0.1666, 0.5435], ["Ga", 0.3323, 0.5006, 0.5433], ["Ga", 0.5003, 0.8329, 0.5445], ["Ga", 0.5021, 0.3358, 0.5433], ["Ga", 0.6675, 0.6685, 0.5437], ["Ga", 0.8323, 0.9998, 0.5444], ["Ga", 0.6674, 0.1662, 0.544], ["Ga", 0.8337, 0.5008, 0.5438], ["Ga", 0.9986, 0.8328, 0.5443], ["Ga", 0.9988, 0.3335, 0.544], ["N", 0.0, 0.5, 0.53], ["N", 0.1667, 0.8333, 0.53], ["N", 0.0, 0.0, 0.53], ["N", 0.1667, 0.3333, 0.53], ["N", 0.3333, 0.6667, 0.53], ["N", 0.3333, 0.1667, 0.53], ["N", 0.5, 0.5, 0.53], ["N", 0.6667, 0.8333, 0.53], ["N", 0.5, 0.0, 0.53], ["N", 0.6667, 0.3333, 0.53], ["N", 0.8333, 0.6667, 0.53], ["N", 0.8333, 0.1667, 0.53], ["Ga", 0.0, 0.5, 0.4882], ["Ga", 0.1667, 0.8333, 0.4882], ["Ga", 0.0, 0.0, 0.4882], ["Ga", 0.1667, 0.3333, 0.4882], ["Ga", 0.3333, 0.6667, 0.4882], ["Ga", 0.3333, 0.1667, 0.4882], ["Ga", 0.5, 0.5, 0.4882], ["Ga", 0.6667, 0.8333, 0.4882], ["Ga", 0.5, 0.0, 0.4882], ["Ga", 0.6667, 0.3333, 0.4882], ["Ga", 0.8333, 0.6667, 0.4882], ["Ga", 0.8333, 0.1667, 0.4882], ["N", 0.1667, 0.6667, 0.4745], ["N", 0.3333, 1.0, 0.4745], ["N", 0.1667, 0.1667, 0.4745], ["N", 0.3333, 0.5, 0.4745], ["N", 0.5, 0.8333, 0.4745], ["N", 0.5, 0.3333, 0.4745], ["N", 0.6667, 0.6667, 0.4745], ["N", 0.8333, 1.0, 0.4745], ["N", 0.6667, 0.1667, 0.4745], ["N", 0.8333, 0.5, 0.4745], ["N", 0.0, 0.8333, 0.4745], ["N", 1.0, 0.3333, 0.4745], ["Ga", 0.1667, 0.6667, 0.4327], ["Ga", 0.3333, 1.0, 0.4327], ["Ga", 0.1667, 0.1667, 0.4327], ["Ga", 0.3333, 0.5, 0.4327], ["Ga", 0.5, 0.8333, 0.4327], ["Ga", 0.5, 0.3333, 0.4327], ["Ga", 0.6667, 0.6667, 0.4327], ["Ga", 0.8333, 1.0, 0.4327], ["Ga", 0.6667, 0.1667, 0.4327], ["Ga", 0.8333, 0.5, 0.4327], ["Ga", 0.0, 0.8333, 0.4327], ["Ga", 1.0, 0.3333, 0.4327], ["N", 0.0, 0.5, 0.419], ["N", 0.1667, 0.8333, 0.419], ["N", 0.0, 0.0, 0.419], ["N", 0.1667, 0.3333, 0.419], ["N", 0.3333, 0.6667, 0.419], ["N", 0.3333, 0.1667, 0.419], ["N", 0.5, 0.5, 0.419], ["N", 0.6667, 0.8333, 0.419], ["N", 0.5, 0.0, 0.419], ["N", 0.6667, 0.3333, 0.419], ["N", 0.8333, 0.6667, 0.419], ["N", 0.8333, 0.1667, 0.419], ["Ga", 0.0, 0.5, 0.3773], ["Ga", 0.1667, 0.8333, 0.3773], ["Ga", 0.0, 0.0, 0.3773], ["Ga", 0.1667, 0.3333, 0.3773], ["Ga", 0.3333, 0.6667, 0.3773], ["Ga", 0.3333, 0.1667, 0.3773], ["Ga", 0.5, 0.5, 0.3773], ["Ga", 0.6667, 0.8333, 0.3773], ["Ga", 0.5, 0.0, 0.3773], ["Ga", 0.6667, 0.3333, 0.3773], ["Ga", 0.8333, 0.6667, 0.3773], ["Ga", 0.8333, 0.1667, 0.3773], ["N", 0.1667, 0.6667, 0.3636], ["N", 0.3333, 1.0, 0.3636], ["N", 0.1667, 0.1667, 0.3636], ["N", 0.3333, 0.5, 0.3636], ["N", 0.5, 0.8333, 0.3636], ["N", 0.5, 0.3333, 0.3636], ["N", 0.6667, 0.6667, 0.3636], ["N", 0.8333, 1.0, 0.3636], ["N", 0.6667, 0.1667, 0.3636], ["N", 0.8333, 0.5, 0.3636], ["N", 0.0, 0.8333, 0.3636], ["N", 1.0, 0.3333, 0.3636], ["H", 0.3333, 1.0, 0.3418], ["H", 0.1667, 0.1667, 0.3418], ["H", 0.3333, 0.5, 0.3418], ["H", 0.5, 0.8333, 0.3418], ["H", 0.6667, 0.6667, 0.3418], ["H", 0.6667, 0.1667, 0.3418], ["H", 0.8333, 0.5, 0.3418], ["H", 0.0, 0.8333, 0.3418], ["H", 1.0, 0.3333, 0.3418], ["Ga", 0.0096, 0.5034, 0.0023], ["Ga", 0.1689, 0.8323, 0.0027], ["Ga", 0.0001, 0.9976, 0.0007], ["Ga", 0.1655, 0.331, 0.9981], ["Ga", 0.338, 0.6673, 0.0029], ["Ga", 0.3312, 0.1636, 0.0013], ["Ga", 0.4987, 0.4949, 0.9992], ["Ga", 0.6673, 0.8318, 0.9982], ["Ga", 0.5012, 0.9974, 0.002], ["Ga", 0.6643, 0.3295, 0.9992], ["Ga", 0.8396, 0.6659, 0.9969], ["Ga", 0.837, 0.1703, 0.0001], ["N", 0.1728, 0.6699, 0.0161], ["N", 0.3346, 0.9987, 0.015], ["N", 0.1652, 0.166, 0.0138], ["N", 0.3329, 0.4963, 0.0131], ["N", 0.5065, 0.8344, 0.0147], ["N", 0.5, 0.3312, 0.0142], ["N", 0.6705, 0.6645, 0.0112], ["N", 0.8331, 0.9995, 0.0125], ["N", 0.669, 0.1667, 0.0138], ["N", 0.8352, 0.4981, 0.0117], ["N", 0.9991, 0.8297, 0.014], ["N", 0.0044, 0.3339, 0.0146], ["Ga", 0.1676, 0.6673, 0.0568], ["Ga", 0.3336, 0.0002, 0.0562], ["Ga", 0.1665, 0.1672, 0.0553], ["Ga", 0.3327, 0.4983, 0.0551], ["Ga", 0.5016, 0.834, 0.0559], ["Ga", 0.5001, 0.3333, 0.0554], ["Ga", 0.6675, 0.6665, 0.0542], ["Ga", 0.8329, 1.0, 0.0548], ["Ga", 0.6674, 0.1673, 0.0554], ["Ga", 0.833, 0.5, 0.0546], ["Ga", 0.9992, 0.8324, 0.0555], ["Ga", 0.0012, 0.3331, 0.0557], ["N", 0.0, 0.5, 0.0691], ["N", 0.1667, 0.8333, 0.0691], ["N", 0.0, 0.0, 0.0691], ["N", 0.1667, 0.3333, 0.0691], ["N", 0.3333, 0.6667, 0.0691], ["N", 0.3333, 0.1667, 0.0691], ["N", 0.5, 0.5, 0.0691], ["N", 0.6667, 0.8333, 0.0691], ["N", 0.5, 0.0, 0.0691], ["N", 0.6667, 0.3333, 0.0691], ["N", 0.8333, 0.6667, 0.0691], ["N", 0.8333, 0.1667, 0.0691], ["Ga", 0.0, 0.5, 0.1109], ["Ga", 0.1667, 0.8333, 0.1109], ["Ga", 0.0, 0.0, 0.1109], ["Ga", 0.1667, 0.3333, 0.1109], ["Ga", 0.3333, 0.6667, 0.1109], ["Ga", 0.3333, 0.1667, 0.1109], ["Ga", 0.5, 0.5, 0.1109], ["Ga", 0.6667, 0.8333, 0.1109], ["Ga", 0.5, 0.0, 0.1109], ["Ga", 0.6667, 0.3333, 0.1109], ["Ga", 0.8333, 0.6667, 0.1109], ["Ga", 0.8333, 0.1667, 0.1109], ["N", 0.1667, 0.6667, 0.1246], ["N", 0.3333, 1.0, 0.1246], ["N", 0.1667, 0.1667, 0.1246], ["N", 0.3333, 0.5, 0.1246], ["N", 0.5, 0.8333, 0.1246], ["N", 0.5, 0.3333, 0.1246], ["N", 0.6667, 0.6667, 0.1246], ["N", 0.8333, 1.0, 0.1246], ["N", 0.6667, 0.1667, 0.1246], ["N", 0.8333, 0.5, 0.1246], ["N", 0.0, 0.8333, 0.1246], ["N", 1.0, 0.3333, 0.1246], ["Ga", 0.1667, 0.6667, 0.1664], ["Ga", 0.3333, 1.0, 0.1664], ["Ga", 0.1667, 0.1667, 0.1664], ["Ga", 0.3333, 0.5, 0.1664], ["Ga", 0.5, 0.8333, 0.1664], ["Ga", 0.5, 0.3333, 0.1664], ["Ga", 0.6667, 0.6667, 0.1664], ["Ga", 0.8333, 1.0, 0.1664], ["Ga", 0.6667, 0.1667, 0.1664], ["Ga", 0.8333, 0.5, 0.1664], ["Ga", 0.0, 0.8333, 0.1664], ["Ga", 1.0, 0.3333, 0.1664], ["N", 0.0, 0.5, 0.18], ["N", 0.1667, 0.8333, 0.18], ["N", 0.0, 0.0, 0.18], ["N", 0.1667, 0.3333, 0.18], ["N", 0.3333, 0.6667, 0.18], ["N", 0.3333, 0.1667, 0.18], ["N", 0.5, 0.5, 0.18], ["N", 0.6667, 0.8333, 0.18], ["N", 0.5, 0.0, 0.18], ["N", 0.6667, 0.3333, 0.18], ["N", 0.8333, 0.6667, 0.18], ["N", 0.8333, 0.1667, 0.18], ["Ga", 0.0, 0.5, 0.2218], ["Ga", 0.1667, 0.8333, 0.2218], ["Ga", 0.0, 0.0, 0.2218], ["Ga", 0.1667, 0.3333, 0.2218], ["Ga", 0.3333, 0.6667, 0.2218], ["Ga", 0.3333, 0.1667, 0.2218], ["Ga", 0.5, 0.5, 0.2218], ["Ga", 0.6667, 0.8333, 0.2218], ["Ga", 0.5, 0.0, 0.2218], ["Ga", 0.6667, 0.3333, 0.2218], ["Ga", 0.8333, 0.6667, 0.2218], ["Ga", 0.8333, 0.1667, 0.2218], ["N", 0.1667, 0.6667, 0.2355], ["N", 0.3333, 1.0, 0.2355], ["N", 0.1667, 0.1667, 0.2355], ["N", 0.3333, 0.5, 0.2355], ["N", 0.5, 0.8333, 0.2355], ["N", 0.5, 0.3333, 0.2355], ["N", 0.6667, 0.6667, 0.2355], ["N", 0.8333, 1.0, 0.2355], ["N", 0.6667, 0.1667, 0.2355], ["N", 0.8333, 0.5, 0.2355], ["N", 0.0, 0.8333, 0.2355], ["N", 1.0, 0.3333, 0.2355], ["H", 0.3333, 1.0, 0.2573], ["H", 0.1667, 0.1667, 0.2573], ["H", 0.3333, 0.5, 0.2573], ["H", 0.5, 0.8333, 0.2573], ["H", 0.6667, 0.6667, 0.2573], ["H", 0.6667, 0.1667, 0.2573], ["H", 0.8333, 0.5, 0.2573], ["H", 0.0, 0.8333, 0.2573], ["H", 1.0, 0.3333, 0.2573], ["Ta", 0.2251, 0.6915, 0.9405], ["Ti", 0.8556, 0.527, 0.6637], ["O", 0.6931, 0.7937, 0.8955], ["Ti", 0.538, 0.3632, 0.7021], ["O", 0.1569, 0.5273, 0.6795], ["O", 0.1342, 0.0451, 0.9134], ["N", 0.5442, 0.4159, 0.7392], ["N", 0.4338, 0.0925, 0.9041], ["O", 0.3388, 0.8257, 0.683], ["O", 0.4014, 0.8142, 0.9154], ["O", 0.1971, 0.1997, 0.852], ["O", 0.2041, 0.296, 0.7916], ["O", 0.4409, 0.4445, 0.8327], ["N", 0.996, 0.6828, 0.6833], ["O", 0.4454, 0.4328, 0.6812], ["O", 0.0722, 0.5333, 0.7592], ["Ta", 0.0538, 0.8766, 0.9358], ["O", 0.7887, 0.7915, 0.6853], ["O", 0.5521, 0.2071, 0.6908], ["O", 0.6497, 0.4945, 0.9094], ["Ta", 0.8215, 0.6561, 0.8159], ["O", 0.2163, 0.95, 0.869], ["N", 0.3433, 0.298, 0.9084], ["Ti", 0.8153, 0.1323, 0.8864], ["Ti", 0.5602, 0.3612, 0.8219], ["O", 0.8831, 0.0298, 0.8699], ["O", 0.6569, 0.0047, 0.6824], ["O", 0.2192, 0.4498, 0.8655], ["O", 0.1814, 0.3363, 0.6919], ["N", 0.4612, 0.2038, 0.8493], ["Ti", 0.2577, 0.6754, 0.8231], ["O", 0.2242, 0.7704, 0.796], ["Ti", 0.5714, 0.1005, 0.8374], ["O", 0.9424, 0.1438, 0.6884], ["O", 0.0529, 0.2523, 0.7457], ["Ta", 0.01, 0.3207, 0.6685], ["O", 0.7883, 0.6974, 0.7366], ["N", 0.9278, 0.7761, 0.9048], ["O", 0.2684, 0.2063, 0.7304], ["N", 0.1837, 0.4949, 0.8114], ["O", 0.9063, 0.298, 0.7943], ["Ta", 0.0731, 0.3838, 0.7765], ["O", 0.1736, 0.8043, 0.9125], ["O", 0.8622, 0.4275, 0.9342], ["O", 0.0056, 0.9752, 0.9619], ["O", 0.4417, 0.7142, 0.8241], ["Ti", 0.3579, 0.9179, 0.888], ["N", 0.3148, 0.1373, 0.961], ["Ta", 0.6187, 0.6077, 0.7575], ["O", 0.6419, 0.0001, 0.8154], ["Ti", 0.9849, 0.3599, 0.9409], ["O", 0.6258, 0.7836, 0.7717], ["O", 0.8666, 0.2177, 0.9621], ["O", 0.9445, 0.5657, 0.8881], ["O", 0.4076, 0.5163, 0.7624], ["Ti", 0.8312, 0.8455, 0.8687], ["O", 0.0003, 0.5361, 0.6381], ["O", 0.9662, 0.2896, 0.9032], ["Ti", 0.0563, 0.7529, 0.8753], ["Ti", 0.0945, 0.1729, 0.7166], ["Ti", 0.0643, 0.6963, 0.7737], ["O", 0.4906, 0.005, 0.9626], ["O", 0.5304, 0.0091, 0.6391], ["Ti", 0.2169, 0.2025, 0.9377], ["O", 0.878, 0.677, 0.9565], ["O", 0.6857, 0.0164, 0.9116], ["O", 0.3229, 0.6713, 0.6395], ["N", 0.7385, 0.4784, 0.8391], ["N", 0.1634, 0.3673, 0.6385], ["N", 0.8512, 0.3462, 0.6803], ["O", 0.7064, 0.1712, 0.8635], ["O", 0.6595, 0.828, 0.9587], ["O", 0.4733, 0.5366, 0.6353], ["O", 0.6229, 0.3056, 0.9604], ["Ta", 0.2542, 0.3707, 0.831], ["O", 0.8468, 0.1744, 0.6406], ["Ta", 0.5831, 0.8178, 0.923], ["O", 0.6516, 0.2523, 0.8108], ["O", 0.1519, 0.5382, 0.916], ["Ta", 0.676, 0.1874, 0.6662], ["Ta", 0.64, 0.6317, 0.6633], ["O", 0.4771, 0.4651, 0.9607], ["Ti", 0.0804, 0.477, 0.8766], ["N", 0.7404, 0.7836, 0.8332], ["Ta", 0.3133, 0.1542, 0.875], ["Ta", 0.4771, 0.1443, 0.9438], ["Ti", 0.9494, 0.7884, 0.7143], ["Ta", 0.8328, 0.5675, 0.9199], ["O", 0.9492, 0.3795, 0.8509], ["N", 0.6607, 0.8275, 0.6418], ["N", 0.9706, 0.9872, 0.6401], ["Ti", 0.482, 0.4748, 0.923], ["O", 0.9607, 0.775, 0.7894], ["O", 0.4595, 0.6197, 0.9159], ["N", 0.6587, 0.5529, 0.7922], ["O", 0.1597, 0.8096, 0.9629], ["O", 0.1479, 0.3058, 0.9578], ["O", 0.9528, 0.7799, 0.8496], ["Ta", 0.1696, 0.7082, 0.6645], ["Ti", 0.8379, 0.3886, 0.8225], ["O", 0.0188, 0.9779, 0.7132], ["O", 0.7008, 0.5138, 0.6882], ["Ta", 0.6188, 0.8245, 0.81], ["O", 0.081, 0.5277, 0.9655], ["N", 0.7678, 0.6151, 0.6383], ["Ti", 0.5066, 0.8529, 0.6652], ["O", 0.3624, 0.7, 0.9643], ["O", 0.0681, 0.7732, 0.7393], ["O", 0.4811, 0.6773, 0.6809], ["O", 0.6734, 0.311, 0.6376], ["O", 0.1685, 0.6727, 0.8598], ["Ta", 0.8356, 0.9627, 0.6646], ["O", 0.1852, 0.832, 0.6361], ["Ta", 0.314, 0.4952, 0.6651], ["O", 0.4404, 0.9297, 0.8545], ["O", 0.9353, 0.5562, 0.8036], ["O", 0.4353, 0.2643, 0.7894], ["Ta", 0.3607, 0.3246, 0.7618]]}, "definitions": "The barrier for holes is the channel's valence edge less the insulator's, and that for electrons is the insulator's conduction edge less the channel's. By our own rule, the glass's valence edge passes over one filled level for every 20 anions, which in oxides usually puts it 0.2 to 0.7 eV under the highest, and with nitrogen can put it further. Its conduction edge passes over up to as many empty levels that are spread over fewer than ten atoms.", "run_times": ["r²SCAN and HSE06 on the channel's crystal (4 atoms): 11 s on 16 vCPUs (Intel Xeon).", "melt, quench and vibrations of the glass with PET-MAD, 6 runs (103 atoms): 1,838 to 2,485 s each on 4 vCPUs (AMD EPYC).", "r²SCAN relaxation of the glass in the DFT code, 6 runs (103 atoms): 249 to 842 s each on 16 vCPUs (AMD EPYC, Intel Xeon).", "levels of the glass in the DFT code, once with HSE06 and twice with dielectric-dependent PBE0, 6 runs (103 atoms): 284 to 391 s each on 16 vCPUs (AMD EPYC, Intel Xeon).", "melt and quench of the insulator on the channel with PET-MAD, 10 runs (286 atoms): 745 to 3,928 s each on 16 vCPUs (AMD EPYC, Intel Xeon).", "r²SCAN relaxation of the stack in the DFT code, 10 runs (376 atoms): 342 to 1,274 s each on 16 vCPUs (AMD EPYC, Intel Xeon)."]}